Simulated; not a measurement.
{"formula": "CsMgPdF6", "space_group": "Imma", "property": "refractive index and optical absorption", "method": {"name": "r²SCAN by independent particles, moved to HSE06's gap, without excitons, local fields, phonons or spin–orbit coupling", "program": "dft", "known_error": "We have no test on magnets, and in our tests on 54 other crystals with direct gaps over 1.2 eV, it missed the refractive index measured below the gap by 3% on average."}, "notes": ["The onsets share the error of HSE06's gap. In our one test on a magnet of a 4d or 5d metal HSE06's gap was about 2 eV wider than the measured one, and in 44 magnetic insulators of 3d metals it missed by 0.7 eV on average.", "The remaining notes are on the crystal's structure and ground state.", "r²SCAN can choose the wrong magnetic order, or give one to a crystal that really has none."], "caution": "Some of these results are doubtful; see the notes after them.", "structure": {"cell": {"a": 7.189, "b": 7.832, "c": 10.274}, "sites": [["Cs", "4e", 0, 0.25, 0.6096], ["Mg", "4c", 0.25, 0.25, 0.25], ["Pd", "4a", 0, 0, 0], ["F", "4e", 0, 0.25, 0.3117], ["F", "4e", 0, 0.25, 0.9138], ["F", "16j", 0.1996, 0.063, 0.1206]], "relaxed_in": "r²SCAN", "starting_structure": "a calculated one from the Alexandria database"}, "values": {"refractive_index_at_long_wavelengths": 1.65, "electronic_permittivity": 2.72, "refractive_index_at_589_nm": 1.73, "refractive_index_at_589_nm_by_polarisation": {"along a": 1.62, "along b": 1.93, "along c": 1.6}, "birefringence_at_long_wavelengths": 0.195, "birefringence_at_589_nm": 0.329, "abbe_number": null, "onset_of_direct_absorption_at_1_per_μm_eV": 2.89, "onset_above_band_gap_eV": 0.14, "onset_of_direct_absorption_at_10_per_μm_eV": 3.25, "direct_absorption_at_589_nm_per_μm": 0, "efficiency_of_an_ideal_solar_cell_0.5_μm_thick_by_direct_absorption_percent": 4.6}, "ground_state": {"method": "r²SCAN", "program": "dft", "energy_above_hull_meV_per_atom": 22, "magnetic_order": "antiferromagnetic"}, "notes_on_the_results": {"notes": ["Every transition is moved up by 1.77 eV, which makes the least direct gap 2.75 eV, as in HSE06. That is also its band gap.", "The transition across r²SCAN's least direct gap is forbidden or nearly so: its Kane energy 2|p|²/m is under 0.01 eV. The first transition at that point whose mean Kane energy is 1 eV or more lies 0.55 eV higher.", "Some polarisation reaches 1 per μm at 2.85 eV, and each has done so by 3.23 eV. But they don't all reach it at once until 4.66 eV. By axis, it is first reached at 2.89 eV along a, 3.22 eV along b and 2.85 eV along c.", "Up to 10 eV, the mean ε₂, smoothed by 0.1 eV, has peaks of 4.3 at 3.3 eV, 0.52 at 4.8 eV, 2.4 at 6.6 eV and 2.4 at 7.9 eV.", "The mean index rises by 0.0922 from 656 to 486 nm, for an Abbe number of 7.9, which doesn't count, since the crystal absorbs at or near those wavelengths.", "Sunlight (AM1.5G) offers 3.5 mA/cm² above the band gap of 2.75 eV, of which a film 500 nm thick on a mirror, with no reflection at its front, absorbs 2.0. With only the radiative loss of a perfect absorber with that gap, a film's efficiency would be 4.6%. That is as uncertain as the absorption near the edge.", "The shift exceeds the gap that it corrects, so the strength of the absorption near the edge is uncertain. Where that absorption is strong, the index is uncertain too, even at long wavelengths. In a magnet one shift for all transitions is crude, and those within an ion's own shell, which colour many such crystals, are missing.", "The remaining notes are on the crystal's structure and ground state.", "Without a U, the gap in r²SCAN of a compound with moments on an open d shell can be several times too narrow."]}, "run_times": {"this_property": ["HSE06 single point with band energies (36 atoms, 18 k-points, bands at 6 k-points, spin-polarised): 84 s on 32 vCPUs (Intel Xeon).", "r²SCAN single point with independent-particle optics (36 atoms, 72 k-points, 36-point k-mesh for the optics, 296 bands, k·p interpolation between the k-points, spin-polarised): 70 s on 16 vCPUs (AMD EPYC).", "r²SCAN single point with independent-particle optics (36 atoms, 72 k-points, 1 k-point for the optics, 68 empty bands, spin-polarised): 2.0 min on 16 vCPUs (Intel Xeon).", "Together these used 96 vCPU-minutes."]}}